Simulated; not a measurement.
{"formula": "Ag8In2Al", "space_group": "C2/m", "property": "electric field gradients and quadrupole couplings", "method": {"name": "r²SCAN", "program": "dft", "known_error": "In our tests on 74 crystals, 83 quadrupole couplings of various elements lay typically 10% from the measured ones, and within 25% four times in five, though small ones can be far off."}, "notes": ["The gradients are for atoms at rest. Vzz is the tensor's principal value of largest size. A coupling is the size of eQVzz/h, for the isotope's tabulated quadrupole moment Q (Stone, IAEA, INDC(NDS)-0833, 2021). A site's number counts its element's sites in the structure's order.", "Spin–orbit coupling is left out, which can move the gradients at and beside In. In our tests it moved some heavy elements' by next to nothing, and Bi's in Bi₂Se₃ by over half."], "caution": "Some of these results are doubtful; see the notes after them.", "values": {"sites": {"Ag1": {"Vzz_1e21_V_per_m2": -5.03, "asymmetry": 0.74}, "Ag2": {"Vzz_1e21_V_per_m2": 3.95, "asymmetry": 0.25}, "Ag3": {"Vzz_1e21_V_per_m2": -4.59, "asymmetry": 0.9}, "Ag4": {"Vzz_1e21_V_per_m2": 3.33, "asymmetry": 0.5}, "In": {"Vzz_1e21_V_per_m2": 14.7, "asymmetry": 0.11, "isotope": "115In", "quadrupole_coupling_size_MHz": 274, "highest_NQR_line_MHz": 45.7}, "Al": {"Vzz_1e21_V_per_m2": 3.35, "asymmetry": 0.25, "Vzz_axis": "at 67° to its shortest bond (to Ag)", "isotope": "27Al", "quadrupole_coupling_size_MHz": 11.9, "highest_NQR_line_MHz": 3.52}}}, "structure": {"cell": {"a": 13.633, "b": 4.572, "c": 7.765, "beta": 122.89}, "sites": [["Ag", "4i", 0.0663, 0, 0.3938], ["Ag", "4i", 0.1808, 0, 0.8899], ["Ag", "4i", 0.3097, 0, 0.6814], ["Ag", "4i", 0.4463, 0, 0.1183], ["In", "4i", 0.3346, 0, 0.3429], ["Al", "2a", 0, 0, 0]], "relaxed_in": "r²SCAN", "starting_structure": "a calculated one from the Alexandria database"}, "ground_state": {"method": "r²SCAN", "program": "dft", "energy_above_hull_meV_per_atom": 38, "magnetic_order": "none"}, "notes_on_the_results": {"notes": ["By Löwdin's projections, Al's p orbital along the axis of Vzz holds 0.71 electrons, and the two across it 0.98 each on average. These counts move charge from anions to cations, so they compare only between sites with like neighbours, and to about 0.03 electron. In our tests such counts followed large changes of a gradient, but not always those of about 10%.", "At Ag1, Ag2, Ag3, Ag4 and In, a coarser mesh of k-points may change the gradient by up to a quarter, or by 0.04 × 10²¹ V/m² where it is small.", "Where the asymmetry is near 1, Vzz's sign and axis say little."]}, "run_times": {"this_property": ["r²SCAN single point with electric field gradients, 2 runs (11 atoms): 15 s (980 k-points) and 16 s (525 k-points) on 16 vCPUs (AMD EPYC).", "r²SCAN single point (11 atoms, 525 k-points): 21 s on 16 vCPUs (AMD EPYC).", "Together these used 14 vCPU-minutes."]}}